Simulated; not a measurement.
{"formula": "K2MnF5", "space_group": "C2/c", "property": "magnetocrystalline anisotropy and orbital moments", "method": {"name": "r²SCAN with spin–orbit coupling, in the projected form, by second variation, without the spins' canting", "program": "dft", "known_error": "Our tests hardly cover such a crystal, and so don't give its error. r²SCAN has no unique form for spins that can tilt. On 60 random magnets with small cells, in the DFT code but with older PAW data and coarser k-meshes, the spin–orbit part in its multicollinear form, which we trust less, differed from the projected form's by a median of 21%, and had the other sign for 6."}, "notes": ["These values belong to the calculated collinear order, which may well not be the real one, and another order would have others.", "In the calculated order, spins are opposed in all of the Mn–Mn pairs at 4.12 Å and in none at 5.74 Å. The real crystal's pattern can be another.", "Spin–orbit coupling is added to the collinear state by second variation. In r²SCAN the spin moments within atomic spheres are Mn ±3.25 μB. This calculation leaves out the U, so its moments and gap differ from the ground state's. Without spin–orbit coupling, and on a rough k-mesh, the gap is about 1.7 eV.", "None of the insulators with first-row d³ or high-spin d⁵ ions that we set against measurement had a measured anisotropy over 0.3 meV per magnetic atom. Where the calculated one was larger, PBE and r²SCAN have differed by as much as a factor of two or three.", "The anisotropy is for 0 K, and includes the dipolar energy. We haven't tested the orbital moments against measurements.", "The remaining notes are on the crystal's structure and ground state.", "In our tests on five chlorides and bromides, the gap in r²SCAN with a U was up to 1.5 eV too narrow. We have tested no fluoride, whose gap may be several eV too narrow.", "r²SCAN+U can choose the wrong magnetic order, or give one to a crystal that really has none."], "caution": "Some of these results are doubtful; see the notes after them.", "structure": {"cell": {"a": 11.673, "b": 5.738, "c": 8.243, "beta": 110.03}, "sites": [["K", "8f", 0.1638, 0.4608, 0.3318], ["Mn", "4a", 0, 0, 0], ["F", "4e", 0, 0.102, 0.25], ["F", "8f", 0.1177, 0.2333, 0.589], ["F", "8f", 0.1253, 0.2131, 0.0316]], "relaxed_in": "r²SCAN+U (U = 1.7 eV on Mn)", "starting_structure": "a calculated one from the Alexandria database"}, "values": {"anisotropy_constant_MJ_per_m3": 0.75, "anisotropy_energy_meV_per_magnetic_atom": 0.61, "easy_axis": "[0.01 0 1]", "hard_axis": "[1 0 0.47]", "direction_is_clear_of_the_known_error": null, "orbital_moments_μB": {"spins along [0.01 0 1]": {"Mn": -0.024}, "spins along b": {"Mn": -0.004}}}, "ground_state": {"method": "r²SCAN+U", "program": "dft", "energy_above_hull_meV_per_atom": 0, "magnetic_order": "antiferromagnetic"}, "notes_on_the_results": {"notes": ["These values may be far off, even in sign, since it is an insulator whose Mn has 4 of one spin's d orbitals, and none of the other's, over 80% full.", "The easiest direction comes out as [0.01 0 1]. Spins along b cost 0.61 meV per magnetic atom more, and along [1 0 0.47], the hardest, 0.64. The barrier between the first two is K = 0.75 MJ/m³.", "In meV per magnetic atom, the energy along b less that along [0.01 0 1] is made of +0.65 from spin–orbit coupling in second variation and −0.04 from the dipolar fields between the atoms (without a sample's shape). Half the change in each element's spin–orbit energy is K +0.00, Mn +0.69, F −0.04. That splits what two elements cause together equally between them, and would add up to the first part if second order were exact.", "Orbital moments are means over a site's atoms, projected on orthogonalised (Löwdin) atomic orbitals, in second variation, and positive where parallel to the atom's spin.", "The dipolar part is summed over the spin density of the run without spin–orbit coupling. It leaves out each atom's field on itself, taking an atom to be all the points that lie nearest to it. With touching spheres as the atoms, it would be −0.03 meV per magnetic atom, in place of −0.04.", "In its projected form, r²SCAN sees the spin density only along the direction that is being tested, so a tilt of the spins away from that direction has no exchange field. Symmetry lets the spins cant when they lie along some of these directions. The projected form leaves out the energy of that canting, which can exceed the whole anisotropy, and reverse its sign. Second variation in the multicollinear form, which includes canting but can also give an ion a false anisotropy, above all one of spin ½, would make the whole energy along b less that along [0.01 0 1] +0.62 meV per magnetic atom, in place of +0.61.", "The finest k-mesh has 360 points, with a smearing of 0.05 eV. The directions are compared by their free energies at that smearing. The PAW data and the cutoff, of 627 eV, are the defaults of the DFT code."]}, "run_times": {"this_property": ["r²SCAN single point (16 atoms, 45 k-points, spin-polarised): 52 s on 4 vCPUs (Intel Xeon).", "NumPy and SciPy, dipolar sum over the spin density: 29 s on 4 vCPUs (Intel Xeon).", "r²SCAN single point with force-theorem magnetic anisotropy, continued from the converged state, 2 runs (16 atoms, 45 k-points, 360-point k-mesh for the non-self-consistent bands, spin-polarised): 7.7 to 8.8 min each on 4 vCPUs (Intel Xeon).", "Together these used 71 vCPU-minutes."]}}